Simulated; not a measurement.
{"formula": "C14H18CdO12S2", "space_group": "P-1", "property": "effective masses", "method": {"name": "r²SCAN+rVV10 without spin–orbit coupling or phonons, as the bare bands' conductivity masses, averaged over each edge's carriers at 300 K", "program": "The DFT code and BoltzTraP2 26.3.1", "known_error": "We have no test on bands as narrow as its holes', whose masses depend strongly on the functional, and whose real carriers often hop as small polarons, while in our tests the electrons' masses of 12 semiconductors were 8% off HSE06's."}, "notes": ["A carrier's mass is the harmonic mean over directions.", "The distance to the next band is the least at one k-point, among the states within 0.1 eV of the edge.", "A density-of-states mass gives the effective density of states at 300 K, and can lie under the conductivity mass where a band isn't parabolic.", "Coordinates of k are in the reciprocal axes of the conventional cell.", "The remaining notes are on the crystal's structure and ground state.", "The gap in r²SCAN+rVV10 is typically 20 to 30% too narrow, by our tests."], "structure": {"cell": {"a": 5.673, "b": 6.899, "c": 11.709, "alpha": 94.99, "beta": 89.2, "gamma": 106.85}, "sites": [["Cd", "1a", 0, 0, 0], ["H", "2i", 0.0337, 0.6289, 0.8833], ["H", "2i", 0.0848, 0.7133, 0.2976], ["H", "2i", 0.1431, 0.2954, 0.1964], ["H", "2i", 0.1183, 0.6381, 0.5005], ["H", "2i", 0.0992, 0.1422, 0.5154], ["H", "2i", 0.1279, 0.0455, 0.7134], ["H", "2i", 0.3304, 0.4155, 0.9018], ["H", "2i", 0.3564, 0.6023, 0.7581], ["H", "2i", 0.4269, 0.646, 0.9443], ["C", "2i", 0.2625, 0.7465, 0.3397], ["C", "2i", 0.2816, 0.7023, 0.4519], ["C", "2i", 0.2759, 0.1697, 0.557], ["C", "2i", 0.2928, 0.1196, 0.6678], ["C", "2i", 0.4596, 0.2933, 0.3748], ["C", "2i", 0.4753, 0.8369, 0.2812], ["C", "2i", 0.5124, 0.745, 0.5042], ["O", "2i", 0.0842, 0.2924, 0.1178], ["O", "2i", 0.1902, 0.8342, 0.1103], ["O", "2i", 0.2572, 0.2486, 0.3271], ["O", "2i", 0.3307, 0.6243, 0.6754], ["O", "2i", 0.319, 0.5506, 0.8875], ["O", "2i", 0.3828, 0.1798, 0.9305], ["S", "2i", 0.4583, 0.9294, 0.1438]], "relaxed_in": "r²SCAN+rVV10", "starting_structure": "a measured one from the Crystallography Open Database"}, "values": {"electron_mass_mₑ": 2.7, "electron_masses_by_direction_mₑ": {"at 14° from b": 1.2, "at 16° from the normal to the ab plane": 5.2, "at 13° from the normal to the bc plane": 8.8}, "electron_density_of_states_mass_mₑ": 4.0, "effective_density_of_conduction_states_at_300_K_per_cm3": 2e+20, "conduction_bottom_at": "zone-boundary point k = (0.5, 0, 0)", "distance_to_the_next_conduction_band_eV": 0.5, "hole_mass_mₑ": 6.6, "hole_masses_by_direction_mₑ": {"at 17° from a": 3.5, "at 17° from c": 9.7, "at 15° from the normal to the ac plane": 16}, "hole_density_of_states_mass_mₑ": 5.8, "effective_density_of_valence_states_at_300_K_per_cm3": 3.5e+20, "valence_top_at": "zone-boundary point k = (0.5, −0.5, 0.5)", "distance_to_the_next_valence_band_eV": 0.02}, "ground_state": {"method": "r²SCAN+rVV10", "program": "dft", "energy_above_hull_meV_per_atom": 162, "magnetic_order": "none"}, "notes_on_the_results": {"notes": ["The remaining notes are on the crystal's structure and ground state.", "Its volume ends 7% smaller than in the measured structure from which it began. The calculation leaves out thermal and zero-point expansion."]}, "run_times": {"this_property": ["r²SCAN+rVV10 single point with band energies, 6 runs (47 atoms, 24 k-points): from 7 s (bands at 1 k-point) to 33 s (bands at 320 k-points) on 16 vCPUs (AMD EPYC), summing to 2.4 min.", "BoltzTraP2, band interpolation and Boltzmann transport (47 atoms, 4 bands, 596 irreducible k-points): 7 s on 4 vCPUs (AMD EPYC).", "Together these used 38 vCPU-minutes."]}}